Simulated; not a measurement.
{"formula": "Sc5Rh4Zn", "space_group": "P4/mmm", "property": "electric field gradients and quadrupole couplings", "method": {"name": "r²SCAN", "program": "dft", "known_error": "In our tests on 74 crystals, 83 quadrupole couplings of various elements lay typically 10% from the measured ones, and within 25% four times in five, though small ones can be far off."}, "notes": ["The gradients are for atoms at rest. Vzz is the tensor's principal value of largest size. A coupling is the size of eQVzz/h, for the isotope's tabulated quadrupole moment Q (Stone, IAEA, INDC(NDS)-0833, 2021). A site's number counts its element's sites in the structure's order."], "caution": "Some of these results are doubtful; see the notes after them.", "structure": {"cell": {"a": 3.209, "c": 16.435}, "sites": [["Sc", "1a", 0, 0, 0], ["Sc", "2g", 0, 0, 0.1963], ["Sc", "2g", 0, 0, 0.3928], ["Rh", "2h", 0.5, 0.5, 0.0982], ["Rh", "2h", 0.5, 0.5, 0.2958], ["Zn", "1d", 0.5, 0.5, 0.5]], "relaxed_in": "r²SCAN", "starting_structure": "a calculated one from the Open Quantum Materials Database"}, "values": {"sites": {"Sc1": {"Vzz_1e21_V_per_m2": -0.14, "asymmetry": 0.0, "Vzz_axis": "along c", "isotope": "45Sc", "quadrupole_coupling_size_MHz": 0.737, "highest_NQR_line_MHz": 0.158}, "Sc2": {"Vzz_1e21_V_per_m2": -0.36, "asymmetry": 0.0, "Vzz_axis": "along c", "isotope": "45Sc", "quadrupole_coupling_size_MHz": 1.92, "highest_NQR_line_MHz": 0.412}, "Sc3": {"Vzz_1e21_V_per_m2": -0.62, "asymmetry": 0.0, "Vzz_axis": "along c", "isotope": "45Sc", "quadrupole_coupling_size_MHz": 3.29, "highest_NQR_line_MHz": 0.706}, "Rh1": {"Vzz_1e21_V_per_m2": -0.14, "asymmetry": 0.0}, "Rh2": {"Vzz_1e21_V_per_m2": -0.59, "asymmetry": 0.0}, "Zn": {"Vzz_1e21_V_per_m2": 2.23, "asymmetry": 0.0, "isotope": "67Zn", "quadrupole_coupling_size_MHz": 6.57, "highest_NQR_line_MHz": 1.97}}}, "ground_state": {"method": "r²SCAN", "program": "dft", "energy_above_hull_meV_per_atom": 1, "magnetic_order": "none"}, "notes_on_the_results": {"notes": ["At Rh1, Rh2 and Zn, a coarser mesh of k-points may change the gradient by up to a quarter, or by 0.04 × 10²¹ V/m² where it is small."]}, "run_times": {"this_property": ["r²SCAN single point with electric field gradients, 2 runs (10 atoms): 12 s (1,176 k-points) and 19 s (2,352 k-points) on 16 vCPUs (AMD EPYC)."]}}